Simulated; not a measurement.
{"formula": "Sr(N3)2", "space_group": "Fddd", "property": "the electronic and static permittivities, Born charges and optical vibrations at Γ", "method": {"name": "the dielectric response, starting from the crystal as relaxed in r²SCAN", "program": "our DFT code", "run_in": "r²SCAN", "as_run": ["Our DFT code calculated the response to a field and the vibrations at Γ by perturbation theory in r²SCAN, for the relaxed crystal."], "by_quantity": ["birefringence: r²SCAN, of the electrons alone, at long wavelengths; in size", "refractive index: r²SCAN, of the electrons alone, at long wavelengths"], "in_general": "Perturbation theory gives the electronic permittivity and, except in most magnets, the Born charges. Where it can't take the ground state's functional, another stands in. Harmonic vibrations give the ions' part. Against measurements, r²SCAN's electronic permittivity was typically 5% off (HSE06's 2%), at worst 31% high or 66% low, and the top frequency 3%. Across 120 crystals, r²SCAN's static permittivity was typically 4% off below 20, and 21% above. Our DFT code gives the electrons' response and force constants. A repeat uses VASP. Our own scripts take slopes where runs give only forces or Berry phases, impose symmetry and sum rules, find the modes, and apply Gonze and Lee's formulas."}, "notes": ["Our DFT code calculated the response to a field and the vibrations at Γ by perturbation theory in r²SCAN, for the relaxed crystal."], "values": {"electronic_permittivity": 2.84, "static_permittivity": 6.1, "refractive_index": 1.685, "birefringence": 0.362, "lowest_optical_vibration_at_Γ_in_cm⁻¹": 56, "highest_vibration_at_Γ_without_the_longitudinal_shift_in_cm⁻¹": 2182, "highest_vibration_at_Γ_with_the_longitudinal_shift_in_cm⁻¹": 2247}, "structure": {"origin_choice": 2, "cell": {"a": 6.108, "b": 11.575, "c": 11.811}, "sites": [["Sr", "8a", 0.125, 0.125, 0.125], ["N", "16g", 0.125, 0.125, 0.5002], ["N", "32h", 0.0201, 0.3089, 0.9985]], "relaxed_in": "r²SCAN", "starting_structure": "a measured one from the Crystallography Open Database"}, "notes_on_the_results": {"notes": ["Electronic permittivity ε∞, with the ions held: 3.39 along a, 2.93 along b and 2.19 along c, with a mean of 2.84. Well below the gap and above the vibrations, the mean gives a refractive index of 1.685, and the birefringence is 0.362.", "Born charges in e, as means over directions: Sr +2.75 (principal values +2.26, +2.78 and +3.22), N1 +1.21 (principal values −0.05, +0.02 and +3.68), N2 −1.30 (principal values −2.73, −0.74 and −0.42).", "Static permittivity, with the ions free and the cell held: 7.77 along a, 6.08 along b and 4.57 along c, with a mean of 6.14. Of the 3.30 that the ions add to the mean, 1.34 comes from the vibration at 179 cm⁻¹ (kinetic energy 52% N and 48% Sr), 0.74 from that at 157 cm⁻¹ (67% N and 33% Sr) and 0.69 from that at 143 cm⁻¹ (56% N and 44% Sr). The polar vibrations' mean frequency, weighted by what each adds and taken over inverse squares, is 171 cm⁻¹. That leaves out those under 143 cm⁻¹, which together add only 0.03.", "Optical vibrations at Γ, without the longitudinal shift, run from 56 to 2182 cm⁻¹, and number 39. The lowest one's kinetic energy is 99% N, and the highest one's 100% N. With the field that a long polar wave brings, the highest frequency in any direction is 2247 cm⁻¹."]}, "run_times": {"this_calculation": ["Our DFT code, r²SCAN DFPT Γ-point phonons, permittivity and Born charges with their ground state (14 atoms, 45 k-points, 45-point k-mesh for the density and further k-points of its own for the field's response): 19 s on 16 vCPUs (Intel Xeon)."]}}